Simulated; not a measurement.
{"formula": "Mg6Cu6Zn", "space_group": "P6/mmm", "property": "relaxed structure and formation energy", "method": {"name": "r²SCAN", "program": "dft", "known_error": "On alloys and other crystals with few anions or none in our tests, it missed measured formation enthalpies by 0.05 eV per atom and volumes by 1.5% on average. Its competing phases and elements may have used any of our builds. Put on one zero, their energies agreed within 0.13 meV per atom in nine of ten, but about one magnetic run in fifty ended in another state."}, "notes": ["A learned potential took the relaxation's first steps, and DFT finished it. No distortion of lower symmetry was looked for, except any that an order of spins or orbitals brings, so the crystal may be unstable against one.", "The hull is built from a list of measured and predicted phases of these elements, in the same method. Most of those were relaxed by a learned potential and then loosely by DFT, which in a few left the potential's cell as it was.", "In our tests the cohesive energies of 22 transition metals missed by 0.4 eV per atom on average, and a compound carries its elements' errors in proportion.", "The states at the Fermi level are averaged over about 0.1 eV.", "A label such as Mg1 counts that element's sites, in the structure's order.", "The formation energy is relative to hcp Mg, fcc Cu and hcp Zn.", "Our list of phases has no other structure of this formula, so none was compared."], "structure": {"cell": {"a": 5.116, "c": 9.019}, "sites": [["Mg", "2c", "1/3", "2/3", 0], ["Mg", "2d", "1/3", "2/3", 0.5], ["Mg", "2e", 0, 0, 0.3258], ["Cu", "6i", 0.5, 0, 0.2457], ["Zn", "1a", 0, 0, 0]], "relaxed_in": "r²SCAN", "before_relaxation": {"source": "a calculated one from the Alexandria database", "space_group": "P6/mmm", "cell": {"a": 5.167, "c": 9.133}, "sites": [["Mg", "2c", "1/3", "2/3", 0], ["Mg", "2d", "1/3", "2/3", 0.5], ["Mg", "2e", 0, 0, 0.328], ["Cu", "6i", 0.5, 0, 0.2468], ["Zn", "1a", 0, 0, 0]]}}, "values": {"formation_energy_eV_per_atom": -0.037, "energy_above_hull_meV_per_atom": 99, "cohesive_energy_eV_per_atom": 2.74, "band_gap_eV": 0.0, "states_at_fermi_level_per_eV_per_atom": 0.3, "unenhanced_sommerfeld_coefficient_mJ_per_K2_per_mol_of_atoms": 0.71, "density_g_per_cm3": 4.81, "volume_Å3_per_atom": 15.72, "magnetic_order": "none", "dimensions_of_bonding": 3, "is_polar": false, "nearest_neighbours_Å": {"Cu–Cu": 2.56, "Mg–Cu": 2.66, "Mg–Zn": 2.94}, "neighbours": {"Mg1": "6 Cu at 2.66 Å, 3 Mg at 2.95 Å and 3 Zn at 2.95 Å", "Mg2": "6 Cu at 2.73 Å and 9 Mg (3 at 2.95 and 6 at 3.35 Å)", "Mg3": "6 Cu at 2.66 Å, 1 Zn at 2.94 Å and 7 Mg (1 at 3.14 and 6 at 3.35 Å)", "Cu": "4 Cu at 2.56 Å, 6 Mg (4 at 2.66 and 2 at 2.73 Å) and 2 Zn at 3.38 Å [distorted icosahedron]", "Zn": "8 Mg (2 at 2.94 and 6 at 2.95 Å) and 12 Cu at 3.38 Å"}, "lowest_mixture_of_other_formulas": [{"formula": "Mg2Cu3Zn", "space_group": "P6_3/mmc", "share_of_atoms": 0.462, "formation_energy_eV_per_atom": -0.173, "structure_is_from": "Alexandria"}, {"formula": "Mg2Cu", "space_group": "Fddd", "share_of_atoms": 0.385, "formation_energy_eV_per_atom": -0.095, "structure_is_from": "the Materials Project"}, {"formula": "MgCu2", "space_group": "Fd-3m", "share_of_atoms": 0.154, "formation_energy_eV_per_atom": -0.126, "structure_is_from": "the Materials Project"}], "energy_above_that_mixture_meV_per_atom": 99}, "notes_on_the_results": {"notes": ["No lower state came from starting with parallel spins."]}, "run_times": {"relaxation_and_ground_state": ["The learned potential PET-MAD, first guess at the structure, which DFT may not use (13 atoms): 19 s on 4 vCPUs (AMD EPYC).", "r²SCAN single point, 5 runs (13 atoms): from 16 s (196 k-points, light settings) to 40 s (600 k-points) on 4 vCPUs (Intel Xeon), summing to 2.2 min.", "r²SCAN relaxation (13 atoms, 320 k-points, 4 steps): 12 s on 16 vCPUs (Intel Xeon).", "r²SCAN single point with band energies (13 atoms, 320 k-points, bands at 125 k-points): 18 s on 16 vCPUs (Intel Xeon).", "Together these used 18 vCPU-minutes."]}}